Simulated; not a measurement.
{"formula": "NbVIrPt", "space_group": "Pmmm", "property": "relaxed structure and formation energy", "method": {"name": "r²SCAN", "program": "dft", "known_error": "On magnetic metals in our tests, it missed measured formation enthalpies by 0.08 eV per atom and volumes by 2% on average. Its competing phases and elements may have used any of our builds. Put on one zero, their energies agreed within 0.13 meV per atom in nine of ten, but about one magnetic run in fifty ended in another state."}, "notes": ["A learned potential took the relaxation's first steps, and DFT finished it. No distortion of lower symmetry was looked for, except any that an order of spins or orbitals brings, so the crystal may be unstable against one.", "The values with spin–orbit coupling rest on a further run, with no atom moved and the spins started along c. All the others leave it out.", "The hull is built from a list of measured and predicted phases of these elements, in the same method. Most of those were relaxed by a learned potential and then loosely by DFT, which in a few left the potential's cell as it was.", "In our tests the cohesive energies of 22 transition metals missed by 0.4 eV per atom on average, and a compound carries its elements' errors in proportion.", "The states at the Fermi level are averaged over about 0.1 eV.", "The formation energy is relative to bcc Nb, bcc V, fcc Ir and fcc Pt.", "Our list of phases has no other structure of this formula, so none was compared."], "caution": "Some of these results are doubtful; see the notes after them.", "structure": {"cell": {"a": 3.896, "b": 3.889, "c": 3.975}, "sites": [["Nb", "1a", 0, 0, 0], ["V", "1d", 0.5, 0, 0.5], ["Ir", "1f", 0.5, 0.5, 0], ["Pt", "1g", 0, 0.5, 0.5]], "relaxed_in": "r²SCAN", "before_relaxation": {"source": "a calculated one from the Alexandria database", "space_group": "Pmmm", "cell": {"a": 3.908, "b": 3.936, "c": 3.964}, "sites": [["Nb", "1a", 0, 0, 0], ["V", "1d", 0.5, 0, 0.5], ["Ir", "1f", 0.5, 0.5, 0], ["Pt", "1g", 0, 0.5, 0.5]]}}, "values": {"formation_energy_eV_per_atom": -0.631, "energy_above_hull_meV_per_atom": 35, "cohesive_energy_eV_per_atom": 6.61, "band_gap_eV": 0.0, "states_at_fermi_level_per_eV_per_atom": 0.58, "unenhanced_sommerfeld_coefficient_mJ_per_K2_per_mol_of_atoms": 1.37, "density_g_per_cm3": 14.65, "volume_Å3_per_atom": 15.05, "magnetic_order": "antiferromagnetic", "kind_of_order_is_decided_in_this_method": true, "net_moment_μB_per_formula_unit": 0.0, "formation_energy_with_spin_orbit_eV_per_atom": -0.628, "band_gap_with_spin_orbit_eV": 0.0, "states_at_fermi_level_with_spin_orbit_per_eV_per_atom": 0.58, "dimensions_of_bonding": 3, "is_polar": false, "nearest_neighbours_Å": {"Nb–Ir": 2.75, "V–Pt": 2.75}, "neighbours": {"Nb": "4 Ir at 2.75 Å, 4 Pt at 2.78 Å and 4 V at 2.78 Å [cuboctahedron]", "V": "4 Pt at 2.75 Å, 4 Ir at 2.78 Å and 4 Nb at 2.78 Å [cuboctahedron]", "Ir": "4 Nb at 2.75 Å, 4 V at 2.78 Å and 4 Pt at 2.78 Å [cuboctahedron]", "Pt": "4 V at 2.75 Å, 4 Nb at 2.78 Å and 4 Ir at 2.78 Å [cuboctahedron]"}, "shortest_distances_of_other_pairs_Å": {"Nb–Nb": 3.89, "V–V": 3.89, "Ir–Ir": 3.89, "Pt–Pt": 3.89}, "lowest_mixture_of_other_formulas": [{"formula": "V3Ir", "space_group": "Pm-3n", "share_of_atoms": 0.333, "formation_energy_eV_per_atom": -0.563, "structure_is_from": "the Materials Project"}, {"formula": "NbPt", "space_group": "P4/mmm", "share_of_atoms": 0.278, "formation_energy_eV_per_atom": -0.71, "structure_is_by_analogy": true}, {"formula": "NbIr3", "space_group": "P6_3/mmc", "share_of_atoms": 0.222, "formation_energy_eV_per_atom": -0.687, "structure_is_by_analogy": true}, {"formula": "NbPt2", "space_group": "Immm", "share_of_atoms": 0.167, "formation_energy_eV_per_atom": -0.77, "structure_is_from": "the Materials Project"}], "energy_above_that_mixture_meV_per_atom": 35}, "notes_on_the_results": {"notes": ["The NbIr₃ in the mixture lies 9 meV per atom below a measured form, which is in space group Pm-3m (COD 1538111).", "Only some starts reach its moments, and DFT often gives such a metal moments that the real one lacks, so this one's may not be real."]}, "run_times": {"relaxation_and_ground_state": ["The learned potential PET-OMat, first guess at the structure, which DFT may not use (4 atoms): 10 s on 4 vCPUs (AMD EPYC).", "r²SCAN single point, 18 runs: from 6 s (4 atoms, 588 k-points, light settings) to 23 s (8 atoms, 294 k-points, spin-polarised, light settings) on 4 vCPUs (AMD EPYC), summing to 3.8 min.", "r²SCAN single point, 4 runs (spin-polarised): from 14 s (16 atoms, 160 k-points, light settings) to 61 s (16 atoms, 864 k-points) on 16 vCPUs (AMD EPYC), summing to 2.1 min.", "r²SCAN relaxation, 11 runs: from 11 s (4 atoms, 588 k-points, spin-polarised, 5 steps) to 73 s (16 atoms, 864 k-points, spin-polarised, 4 steps) on 16 vCPUs (AMD EPYC), summing to 4.9 min.", "r²SCAN single point (8 atoms, 294 k-points, spin-polarised, light settings): 2.4 min on 4 vCPUs (AMD EPYC).", "r²SCAN single point with band energies (8 atoms, 1,728 k-points, bands at 283 k-points, spin-polarised): 31 s on 16 vCPUs (AMD EPYC).", "r²SCAN single point with density of states (8 atoms, 192 k-points, 1,536-point k-mesh for the density of states, spin-polarised): 18 s on 16 vCPUs (AMD EPYC).", "r²SCAN+SOC single point with density of states (8 atoms, 192 k-points, 1,536-point k-mesh for the density of states): 41 s on 16 vCPUs (AMD EPYC).", "Together these used 2.7 vCPU-hours."]}}